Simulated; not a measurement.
{"formula": "W3Mo", "space_group": "P2/m", "property": "surface energy and work function", "of": {"face": "(0 0 1)", "terminations": ["Mo, with W at 1.29 Å beneath it as cut", "W, with W at 1.29 Å and W at 2.58 Å beneath it as cut"]}, "method": {"name": "r²SCAN on a slab", "program": "dft", "known_error": "In our r²SCAN tests, work functions were 0.2 eV too low on average and up to 0.7 (37 faces of 16 crystals), and five elements' mean surface energies within 21% of measurement; compounds' are untested."}, "notes": ["The surface stress is rough: in our test on one face of a metal, it went from 0.8 to 1.9 N/m with the mesh and the thickness.", "The cut breaks 48.9 W–Mo (2.74 to 3.17 Å) and 16.3 W–W (2.74 to 3.16 Å) bonds per nm², for the two new faces together.", "The slab's two sides differ, so its energy and stress are their means, and any pair of numbers is in the order of the terminations.", "The slab is bare and stoichiometric. A learned potential (PET-OMat) chose its cut and starting positions, from which r²SCAN relaxed it, with its middle held. A reconstruction may have been missed, and no other thickness was tried.", "The values leave out spin–orbit coupling."], "values": {"mean_surface_energy_J_per_m2": 3.48, "work_function_eV": [4.11, 4.35], "mean_tensile_surface_stress_averaged_over_directions_N_per_m": 3.4, "outer_atoms_move_out_from_slab_middle_A": [{"Mo": -0.17}, {"W": -0.16}]}, "structure": {"cell": {"a": 2.741, "b": 4.474, "c": 5.249, "beta": 100.05}, "sites": [["W", "1a", 0, 0, 0], ["W", "2n", 0.2518, 0.5, 0.7501], ["Mo", "1g", 0.5, 0, 0.5]], "relaxed_in": "r²SCAN", "starting_structure": "a calculated one from the Alexandria database", "slab": {"atoms": 12, "thickness_A": 15.5, "surface_cell": {"a": 2.74, "b": 4.47, "gamma": 90.0}}}, "ground_state": {"method": "r²SCAN", "program": "dft", "energy_above_hull_meV_per_atom": 5, "magnetic_order": "none"}, "notes_on_the_results": {"notes": ["Another cut of this face gives 3.66 J/m²."]}, "run_times": {"this_property": ["The learned potential PET-OMat, first guess at the structure, which DFT may not use (4 atoms): 10 s on 4 vCPUs (AMD EPYC).", "The learned potential PET-OMat, screening and relaxations of candidate slabs, 4 runs (at most 112 atoms): from 19 s (1 face) to 77 s (14 faces) on 16 vCPUs, summing to 2.6 min.", "r²SCAN relaxation in a fixed cell, 5 runs (cell with vacuum): from 22 s (12 atoms, 126 k-points, 5 steps) to 88 s (40 atoms, 42 k-points, 5 steps) on 16 vCPUs, summing to 4.2 min.", "r²SCAN single point, 10 runs: from 9 s (4 atoms, 3,300 k-points) to 78 s (40 atoms, 80 k-points, cell with vacuum) on 16 vCPUs (AMD EPYC), summing to 5.0 min.", "Together these used 3.2 vCPU-hours.", "These runs were for 5 cuts of its faces together."]}}